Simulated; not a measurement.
{"formula": "MnPSe3", "space_group": "R-3", "property": "each d shell's own U and V, and the gap and moments with them", "method": {"name": "linear response for U and V, starting from the crystal as relaxed in r²SCAN+rVV10", "program": "dft", "settings": {"element": "Mn"}, "run_in": "PBEsol+U+V", "as_run": ["The DFT code calculated U and V by linear response in PBEsol, in the ground state's magnetic order and with no atom moved, and repeated that until they were self-consistent."], "by_quantity": ["band gap, spin moment of Mn: PBEsol with its own U and V"], "in_general": "U, the repulsion within a d shell, and V, that with the ligands' p shells, come from their occupations' response to shifted levels, self-consistently in PBEsol, on the ground state's structure and magnetic order. A U belongs to its functional and orbitals, here the 2+ ions'. Gaps missed measured ones by 0.7 eV on average. A 3d oxide's valence top can be falsely O p, as in LiCoO₂. The DFT code calculates the states, their responses and each U and V. Our own scripts take means, gaps and orbitals' shares from its outputs, and the middle of any V that it gives only as a range.", "caveats": ["U and V are calculated, but the orbitals on which they act were chosen here partly for giving gaps nearer to some measured ones, perhaps including this crystal's."]}, "notes": ["The DFT code calculated U and V by linear response in PBEsol, in the ground state's magnetic order and with no atom moved, and repeated that until they were self-consistent."], "values": {"mean_U_by_linear_response_in_eV": 5.77, "mean_V_to_the_ligands_by_linear_response_in_eV": 0.33, "band_gap_by_PBEsol+U+V_in_eV": 1.83, "largest_moment_of_an_atom_by_PBEsol+U+V_in_μB": 4.53, "d_share_of_the_valence-band_top_by_PBEsol+U+V_in_%": 9}, "structure": {"cell": {"a": 6.354, "c": 20.072}, "sites": [["Mn", "6c", 0, 0, 0.1675], ["P", "6c", 0, 0, 0.4446], ["Se", "18f", -0.0009, 0.3351, 0.2512]], "relaxed_in": "r²SCAN+rVV10", "starting_structure": "a calculated one from the Materials Project"}, "notes_on_the_results": {"notes": ["U: Mn 5.77 eV. V: Mn–Se 0.33 eV at 2.72 Å.", "Raising the d levels of one Mn atom drives electrons out of its shell at 0.0709 per eV with the potential held, and at 0.0507 once the other electrons have responded. U is roughly the difference of those two rates' reciprocals.", "Occupations of the natural d orbitals, out of 1: Mn, 5.19 electrons, majority 0.99 × 5 and minority 0.09 × 2, 0.01 × 3.", "Band gap: U and V give 1.83 eV, the same U alone gives 1.81 eV, and plain PBEsol gives 0.92 eV.", "Moments within atomic spheres, with U and V, with the same U alone and with neither, in turn: Mn 4.53, 4.54 and 4.19 μB.", "Within 0.3 eV of the k-mesh's band edges, the valence band is 86% Se p and 9% Mn d, and the conduction band 39% Se p, 13% P p, 8% Mn d and 39% other orbitals. Here d is counted on the 2+ ions' orbitals, and the other orbitals are all the rest, such as s bands and the other cations' empty shells."]}, "run_times": {"this_calculation": ["PBEsol+U+V self-consistent Hubbard parameters by DFPT with ground states and bands (10 atoms, 2×2×2 k-mesh, 2×2×2 q-mesh, spin-polarised): 5.8 min on 16 vCPUs (Intel Xeon)."]}}